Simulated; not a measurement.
{"formula": "Y4AlN3", "space_group": "P6_3/mmc", "property": "band gap", "method": {"name": "HSE06, without phonons or spin–orbit coupling", "program": "dft", "known_error": "In our tests HSE06 closed several narrow gaps, of up to 0.3 eV, and an optical one of 0.75 eV. A zero can also be false where the real crystal has a lower symmetry."}, "notes": ["The calculation keeps the crystal's symmetry, so it could miss a gap that needs orbitals or charges to order, or atoms to pair."], "structure": {"cell": {"a": 3.478, "c": 26.678}, "sites": [["Y", "4e", 0, 0, 0.1555], ["Y", "4f", "1/3", "2/3", 0.0517], ["Al", "2c", "1/3", "2/3", 0.25], ["N", "2a", 0, 0, 0], ["N", "4f", "1/3", "2/3", 0.6078]], "relaxed_in": "r²SCAN", "starting_structure": "a calculated one from the Open Quantum Materials Database"}, "values": {"band_gap_eV": 0.0}, "ground_state": {"method": "r²SCAN", "program": "dft", "energy_above_hull_meV_per_atom": 86, "band_gap_eV": 0.0, "magnetic_order": "none"}, "run_times": {"this_property": ["HSE06 single point with band energies (16 atoms, 64 k-points, bands at 9 k-points): 2.8 min on 16 vCPUs (AMD EPYC)."]}}